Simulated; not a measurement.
{"formula": "SrGaIrO5", "space_group": "C2/c", "property": "orbital make-up of the electronic states", "method": {"name": "r²SCAN, with Löwdin's projections of the states", "program": "our DFT code", "known_error": "In our tests on 61 crystals, our DFT code and VASP agreed within 0.05 eV on a centre and 1 point on a share nine times in ten, but another choice of orbitals often changes a share by 10 to 60% of itself, and typically moves a centre by 0.1 eV, or by 0.3 for an early metal's d and 0.7 for a metal's p."}, "notes": ["Our DFT code projects the states on free atoms' orbitals, made orthogonal by Löwdin's method, and our own script averages over energy, so counts and shares are approximate.", "A shell's centre is the mean energy of the middle 80% of its filled states, over all its element's atoms, and its marks are the means around their 10% and 90% points. Its count includes its share of the bonds, so a formally empty shell has one too.", "What a shell has below the lowest energy that is counted, as in the 2s bands of N, O and F, is left out, so its count can be short.", "Energies are from the valence-band top, and states are counted down to −12 eV, or −17 for Ga 4s. A shell may have gaps between its marks, so its centre is a mean and needn't be a level. Weight in a distant band can pull a mark far out, and the centre too.", "The shares of the highest filled and the lowest empty state are means over any states that are degenerate with them. Those within 0.3 eV can differ, since a flatter band nearby can outweigh that state.", "The rest of the states lies in shells that aren't named, such as most elements' outer s, or in no orbital, as between the atoms. Most metals' empty p shells aren't projected on, so their neighbours' counts and shares take in part of that weight.", "The empty d shell of Sr is projected on for the shares, and not for the counts.", "The d shell of Sr is wide enough to take in part of the neighbours' states, so its weight in the filled states can be too high.", "These states are calculated without spin–orbit coupling, which would split Ir 5d.", "The remaining notes are on the crystal's structure and ground state.", "The magnetic orders were compared without spin–orbit coupling, which is strong on Ir, and can change which is lowest.", "r²SCAN can choose the wrong magnetic order, or give one to a crystal that really has none."], "caution": "The crystal's structure or ground state is in some doubt; see the notes after the results.", "structure": {"cell": {"a": 6.779, "b": 9.277, "c": 7.281, "beta": 114.58}, "sites": [["Sr", "4e", 0, 0.3346, 0.25], ["Ga", "4e", 0, 0.6942, 0.25], ["Ir", "4a", 0, 0, 0], ["O", "4e", 0, 0.0705, 0.25], ["O", "8f", 0.0989, 0.2014, 0.5936], ["O", "8f", 0.2012, 0.4377, 0.9216]], "relaxed_in": "r²SCAN", "starting_structure": "a calculated one from the Alexandria database"}, "values": {"filled_shells": {"Ga 4s": {"electrons_per_atom": 0.5, "centre_eV": -6.94, "lower_mark_eV": -8.2, "upper_mark_eV": -3.3}, "Ga 4p": {"electrons_per_atom": 0.8, "centre_eV": -4.72, "lower_mark_eV": -6.8, "upper_mark_eV": -2.1}, "Ir 5d": {"electrons_per_atom": 6.3, "centre_eV": -4.3, "lower_mark_eV": -7.3, "upper_mark_eV": -0.4}, "O 2p": {"electrons_per_atom": 5.0, "centre_eV": -3.69, "lower_mark_eV": -6.8, "upper_mark_eV": -1.6}}, "shares_within_0.3_eV_of_the_valence_band_top_percent": {"Ir 5d": 55, "O 2p": 39, "Sr 4d": 1, "Ga 4p": 1, "Ga 4s": 1, "the rest": 3}, "shares_within_0.3_eV_of_the_conduction_band_bottom_percent": {"Ir 5d": 55, "O 2p": 40, "Ga 4p": 1, "Sr 4d": 1, "the rest": 3}, "shares_of_the_highest_filled_state_percent": {"Ir 5d": 54, "O 2p": 41, "Ga 4p": 1, "Sr 4d": 1, "Ga 4s": 1, "the rest": 3}, "shares_of_the_lowest_empty_state_percent": {"Ir 5d": 57, "O 2p": 37, "Ga 4p": 2, "Sr 4d": 1, "the rest": 3}}, "ground_state": {"method": "r²SCAN", "program": "our DFT code", "energy_above_hull_meV_per_atom": 27, "magnetic_order": "antiferromagnetic"}, "notes_on_the_results": {"notes": ["The remaining notes are on the crystal's structure and ground state.", "Against the structure on which the magnetic orders were first compared, the lowest one's relaxation shifts atoms by up to 0.10 Å.", "The ground state's band edges weren't searched for again with spin–orbit coupling, so its gap with that may be too wide.", "Without a U, the gap in r²SCAN of a compound with moments on an open d shell can be several times too narrow.", "By the formula's charges, its Ir has four 5d electrons, and in an octahedron spin–orbit coupling usually leaves such an ion with no moment (J = 0). So the real crystal may well have no moments on Ir, and no order of them. In our tests K₂OsBr₆ and Ba₂YIrO₆ kept their moments even with the coupling, though both are really non-magnetic (Warzanowski et al., doi:10.1103/PhysRevB.108.125120, 2023; and Hammerath et al., arXiv:1707.06027, 2017)."]}, "run_times": {"this_property": ["Our DFT code, r²SCAN single point with density of states, 2 runs (32 atoms, 100 k-points, 486-point k-mesh for the density of states, spin-polarised): 3.8 to 4.7 min each on 16 vCPUs (AMD EPYC).", "Of these, the runs added for the analysis of the shells (methods run: r²SCAN) used 75 vCPU-minutes.", "Of these, the runs added for the analysis of the band edges (methods run: r²SCAN) used 61 vCPU-minutes.", "A calculation may also rest on runs that weren't added for it."]}}